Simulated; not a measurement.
{"formula": "NH4Co(HCO2)Cl2", "space_group": "C2/c", "property": "lattice thermal conductivity", "of": {"temperature_K": 600}, "method": {"name": "the phonons' Boltzmann equation with three-phonon, four-phonon and isotope scattering but none by spins, and wave-like tunnelling between branches, on forces from r²SCAN+U+rVV10", "program": "The DFT code, phono3py 4.13 and FourPhonon 1.3, with our own scripts for the force constants", "known_error": "In our tests near 300 K, some in PBEsol, crystals that were too anharmonic for this method or had imaginary modes came out at 0.3 to 4 times the measured value."}, "notes": ["The crystal is taken as perfectly ordered, and any mixing of its elements on one kind of site, as in a solid solution, would usually lower the conductivity, and greatly if their masses differ widely.", "The forces are those of the antiferromagnetic state that was calculated, at 0 K. Heat that the spins carry is left out, and so is their scattering of phonons. That scattering would lower the lattice's part, above all where the spins are disordered. In our test at 300 K, MnF₂, MnO and MnTe, and NiO and Fe₂O₃ with a U, came out at 0.7 to 1.4 times their measured conductivities, but Cr₂O₃ at 3.4 times.", "Wavevectors q are in the reciprocal axes of the conventional cell.", "The remaining notes are on the crystal's structure and ground state.", "In our tests on oxides, the gap in r²SCAN with a U missed measured ones by 0.5 eV on average, and was about as often too wide as too narrow.", "r²SCAN+U+rVV10 can choose the wrong magnetic order, or give one to a crystal that really has none."], "caution": "Some of these results are doubtful; see the notes after them.", "structure": {"cell": {"a": 7.564, "b": 11.293, "c": 6.82, "beta": 108.15}, "sites": [["N", "4e", 0, 0.3223, 0.25], ["H", "4e", 0, 0.6767, 0.25], ["H", "8f", 0.0191, 0.2698, 0.3797], ["H", "8f", 0.1127, 0.3763, 0.2677], ["Co", "4a", 0, 0, 0], ["C", "4e", 0, 0.7739, 0.25], ["O", "8f", 0.0137, 0.1762, 0.5901], ["Cl", "8f", 0.2347, 0.0443, 0.3315]], "relaxed_in": "r²SCAN+U+rVV10 (U = 2.3 eV on Co)", "starting_structure": "a calculated one from the Materials Project"}, "values": {"conductivity_W_per_m_K": null}, "ground_state": {"method": "r²SCAN+U+rVV10", "program": "dft", "energy_above_hull_meV_per_atom": 51, "magnetic_order": "antiferromagnetic"}, "notes_on_the_results": {"notes": ["Those differ slightly, which adds to the error of any difference between the runs, and can by itself fail a check.", "The conductivity isn't settled, since at 600 K the calculated widths of its phonons are on average 88.0% of their frequencies, counting none as over 100%, and we trust this perturbation theory only up to 8%. Without four-phonon scattering, whose calculated rates are unsure once they are so high, the mean width would be 8.6%. The fitted force constants give no imaginary phonon.", "Much of the heat would pass by tunnelling between modes, which this method overestimates in a crystal of weakly bound layers, chains or molecules. The solution itself came to 2.30 W/(m K), as a mean over directions. That and the figures below may be far off, and count as no values. In our tests, crystals that were too anharmonic mostly came out at 0.4 to 0.9 times their measured conductivities, but CuI at 4 times. The force constants were fitted to the forces in 70 randomly displaced supercells, with Born charges found by perturbation theory with PBEsol+U, on the crystal as relaxed in that, with a U of 3.32 eV on Co.", "By direction, the solution came to 2.25 W/(m K) along a, 2.45 along b and 2.38 along c, and its principal values are 1.91, 2.45 and 2.53. The lowest lies 29° from the normal to b and c. The lowest isn't settled, since much of it is tunnelling between modes, which this method overestimates across weakly bound layers or chains. The middle principal value, 2.45, may be too high, since 99% of it is tunnelling between modes, which this method overestimates across weakly bound chains or molecules.", "The heat capacity is 2.48 MJ/(m³ K). In displacements as large as classical thermal motion's, the cubic forces are 22% of the harmonic ones. The strongest bonds set that figure, which says little of a loosely held atom. Over all the modes, most of which carry little heat, the phonons' widths are on average 88.0% of their frequencies, and would be 8.6% without four-phonon scattering. Four-phonon collisions make 90% of the scattering of those that carry the heat.", "Half of the heat is carried by phonons below 45 cm⁻¹, and nine tenths below 130, in a spectrum that reaches 3427 and whose widest gap runs from 1742 to 3037. Half is carried by free paths of over 0.50 nm, in modes that hold 0.52% of the heat capacity. Half is carried by phonons that are faster than 2.2 km/s, and half by those that live longer than 0.21 ps. These medians follow whichever modes still carry the heat, so more scattering can raise them.", "By frequency, in steps of 25 cm⁻¹ from zero, the shares of the heat are 15, 47, 21, 4, 2, 1, 2, 1, 1 and 1%, with 4% above 250. By branch, counted from the lowest at each wavevector, the first 6 carry 21, 18, 6, 38, 2 and 2%, and the other 66 together 13%.", "These are the 8 modes with the largest shares of the heat on this mesh of 210 wavevectors, each with its number of equivalent wavevectors, its frequency, speed and lifetime, and their joint share: branch 4 at q = (0, 0, 1/7), ×2, 45 cm⁻¹, 6.0 km/s, 0.57 ps, 11.5%; branch 4 at q = (1/5, 0, 1/7), ×2, 52 cm⁻¹, 4.9 km/s, 0.41 ps, 5.3%; branch 4 at q = (1/5, 0, −1/7), ×2, 47 cm⁻¹, 5.5 km/s, 0.22 ps, 4.5%; branch 4 at q = (1/5, 0, 0), ×2, 28 cm⁻¹, 2.7 km/s, 0.61 ps, 3.3%; branch 4 at q = (0, 1/3, 0), ×2, 42 cm⁻¹, 3.9 km/s, 0.21 ps, 2.7%; branch 2 at q = (1/5, 1/3, −1/7), ×4, 36 cm⁻¹, 3.1 km/s, 0.21 ps, 2.6%; branch 1 at q = (1/5, 0, 0), ×2, 18 cm⁻¹, 2.1 km/s, 0.76 ps, 2.4%; branch 4 at q = (1/5, 1/3, 0), ×4, 53 cm⁻¹, 3.5 km/s, 0.15 ps, 2.3%. The modes nearest Γ also stand for the longer waves that the mesh misses, so their shares, and those of the lowest frequencies, depend on the mesh. The four-phonon rates are sampled at random, so the lifetime and share of a mode that is scattered mostly that way can be far off.", "It would be 26% higher without four-phonon scattering, the same with one isotope of each element, and the same by relaxation times, which treat every collision as resisting the flow. Tunnelling between modes gives 98% of it, or 2.3 W/(m K), which is left out of the shares of the heat above. In grains of 100 nm, whose walls scatter every phonon, it is 2.30 W/(m K), or 100% as much. That includes 2.3 W/(m K) of tunnelling, which was calculated again with the walls' scattering added to the modes' widths. Of the heat in those grains, tunnelling aside, half is carried below 45 cm⁻¹ and nine tenths below 133, and the lowest three branches carry 45%. Tunnelling isn't calculated again for the mean values without four-phonon scattering and with one isotope of each element, but is held at 2.3 W/(m K).", "By the fitted force constants, the lowest optical mode at Γ is 14 cm⁻¹, with 49% of its kinetic energy on Cl, 30% on O and 12% on C; and the lowest mode of the waves that double the cell, at q = (1/2, 1/2, 0), is 24 cm⁻¹, with 35% of its kinetic energy on Cl, 33% on Co and 18% on O. Under 40 cm⁻¹ the fit can be off by tens of cm⁻¹, and can hide a weak instability. A mode can be low because its atoms are heavy, so these shares needn't show which atom is held most loosely.", "At 600 K its phonons are strongly damped. Heat then also shifts their frequencies, which is left out, and can change the value by a third or more. The widths and the four-phonon share may be too high, and the conductivity too low, since the crystal has stiff bonds, with phonons up to 3427 cm⁻¹, and where such bonds swing, as in a molecular ion, this method can overstate four-phonon scattering. Hydrogen's zero-point motion is large, and its effect on the force constants is left out. In our test, r²SCAN gave LiH 1.5 times its measured conductivity, and NaH 3 times a pressed pellet's.", "In its harmonic spectrum, by frozen waves, a mode at Γ or on the zone's boundary is too soft, beside the calculation's noise, to be sure of its frequency or that it's real."]}, "run_times": {"this_property": ["Drawing of randomly displaced supercells: 2 s on 4 vCPUs (AMD EPYC).", "r²SCAN+U+rVV10 single point, 73 runs (spin-polarised): from 14 s (72 atoms, 4 k-points) to 2.4 min (120 atoms, 4 k-points) on 16 vCPUs, summing to 46 min.", "r²SCAN+U+rVV10 single point (120 atoms, 4 k-points, spin-polarised): 8.4 min on 16 vCPUs (AMD EPYC).", "PBEsol+U single point, 4 runs (24 atoms, spin-polarised): from 9 s (24 k-points, light settings) to 20 s (36 k-points) on 4 vCPUs (AMD EPYC), summing to 57 s.", "PBEsol+U search for the lowest filling of the orbitals, 2 runs (24 atoms, 12 k-points, spin-polarised, light settings): 16 to 67 s each on 4 vCPUs (AMD EPYC).", "PBEsol+U relaxation, 3 runs (24 atoms, spin-polarised): from 11 s (36 k-points, 2 steps) to 27 s (36 k-points, 11 steps) on 16 vCPUs (AMD EPYC), summing to 59 s.", "PBEsol+U single point with band energies, 2 runs (24 atoms, 144 k-points, spin-polarised): 20 s (bands at 36 k-points) and 30 s (bands at 133 k-points) on 16 vCPUs (AMD EPYC).", "PBEsol+U DFPT permittivity and Born charges with their ground state (24 atoms, 60 k-points, further k-points of its own for the field's response, spin-polarised): 2.7 min on 16 vCPUs (AMD EPYC).", "phono3py and FourPhonon, phonon Boltzmann transport with three-phonon scattering and randomly sampled four-phonon processes, after a fit of force constants to given forces (24 atoms, 210 three-phonon q-points): 7.8 min on 16 vCPUs (AMD EPYC).", "Together these used 18 vCPU-hours."]}}